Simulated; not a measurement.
{"formula": "Co2SiO4", "space_group": "Pnma", "property": "the elastic constants, and the bulk, shear and Young's moduli", "method": {"name": "small strains, starting from the crystal as relaxed in PBEsol", "program": "our DFT code", "run_in": "PBEsol", "as_run": ["Our DFT code strained the relaxed crystal, in PBEsol."], "by_quantity": ["bulk modulus: PBEsol, Hill's mean"], "in_general": "The cell is strained slightly along each independent direction, its atoms are relaxed, and the elastic constants are read from the stresses, in the ground state's own method and magnetic order. The moduli are Hill's means for a dense polycrystal at 0 K. They say how a perfect crystal gives at first, and nothing of when it yields or breaks. Our DFT code, VASP or ABINIT gives the forces and stresses, and our own scripts fit the constants to them. Outside our DFT code they also relax the atoms, and they correct VASP's stress for its cutoff.", "caveats": ["The ground state's runs didn't search the filling of the open d or f shell, so a state of lower energy, perhaps with a gap, may have been missed."]}, "notes": ["Our DFT code strained the relaxed crystal, in PBEsol."], "structure": {"cell": {"a": 9.942, "b": 5.821, "c": 4.828}, "sites": [["Co", "4a", 0, 0, 0], ["Co", "4c", 0.2323, 0.25, 0.4921], ["Si", "4c", 0.4078, 0.25, 0.926], ["O", "4c", 0.061, 0.25, 0.7136], ["O", "4c", 0.4086, 0.25, 0.2636], ["O", "8d", 0.1639, 0.5252, 0.2775]], "relaxed_in": "PBEsol", "starting_structure": "a measured one from the Crystallography Open Database"}, "values": {"bulk_modulus_in_GPa": 148, "shear_modulus_in_GPa": 54, "Young's_modulus_in_GPa": 145}, "notes_on_the_results": {"notes": ["Elastic constants in GPa (atoms relaxed under strains of about 2%, x along a and y in the plane of a and b): C₁₁ = 178, C₁₂ = 97.9, C₁₃ = 132, C₂₂ = 206, C₂₃ = 122, C₃₃ = 292, C₄₄ = 66.5, C₅₅ = 59.9, C₆₆ = 42.9.", "A polycrystal, by Hill's mean: bulk modulus 148 GPa, shear modulus 54.2 GPa, Young's modulus 145 GPa, Poisson's ratio 0.34."]}, "run_times": {"this_calculation": ["Our DFT code, PBEsol relaxation in a fixed cell for the elastic constants, 6 runs (28 atoms, 780 k-points, spin-polarised): from 8.3 min (5 steps) to 57 min (6 steps) on 16 vCPUs, summing to 2.6 h.", "Our DFT code, PBEsol relaxation in a fixed cell for the elastic constants (28 atoms, 780 k-points, spin-polarised, 6 steps): 22 min on 32 vCPUs (Intel Xeon).", "Together these used 53 vCPU-hours."]}}